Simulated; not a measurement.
{"formula": "Sc6PtZn3", "space_group": "P2_1/m", "property": "magnetic ground state among collinear orders", "method": {"name": "r²SCAN", "program": "dft", "known_error": "On metals with no moment on V to Ni or in an f shell in our tests, it told rightly whether a magnet has a net moment or is an antiferromagnet in 4 of 7, gave moments to 7 of 18 that have no magnetic order, and made weak magnets' moments several times too large. Its competing phases and elements may have used any of our builds. Put on one zero, their energies agreed within 0.13 meV per atom in nine of ten, but about one magnetic run in fifty ended in another state."}, "notes": ["The moments are spins alone, and a site's is that within a sphere whose radius is about 0.4 of its atom's shortest bond.", "A label such as Sc1 counts that element's sites, in the structure's order.", "The values with spin–orbit coupling rest on a further run, with no atom moved and the spins started along c. All the others leave it out.", "The polarisation is averaged over about 0.1 eV."], "caution": "Some of these results are doubtful; see the notes after them.", "values": {"magnetic_order": "ferromagnetic", "kind_of_order_is_decided_in_this_method": false, "net_moment_μB_per_formula_unit": 0.82, "magnetisation_T": 0.049, "site_moments_μB": {"Sc1": 0.11, "Sc3": 0.2, "Sc4": 0.1, "Sc5": 0.04, "Sc6": 0.05}, "spin_polarisation_at_fermi_level_percent": 2, "with_spin_orbit": {"sizes_of_spin_moments_μB": {"Sc": {"from": 0.01, "to": 0.22}}, "net_spin_moment_μB_per_formula_unit": 0.89}, "without_it_on_the_same_k_points": {"sizes_of_spin_moments_μB": {"Sc": {"from": 0.01, "to": 0.23}}, "net_spin_moment_μB_per_formula_unit": 0.91}, "list_of_orders": [{"order": "parallel spins", "energy_meV_per_magnetic_atom": 0}, {"order": "spins opposed in all of the Sc3–Sc3 pairs at 8.16 Å and none at 8.20 Å", "energy_meV_per_magnetic_atom": 0.3}, {"order": "spins opposed in all of the Sc3–Sc3 pairs at 8.16 Å and all at 8.20 Å", "energy_meV_per_magnetic_atom": 0.5}, {"order": "spins opposed in none of the Sc3–Sc3 pairs at 8.16 Å and all at 8.20 Å", "energy_meV_per_magnetic_atom": 1.8}]}, "structure": {"cell": {"a": 8.303, "b": 4.735, "c": 10.372, "beta": 107.96}, "sites": [["Sc", "2e", 0.0331, 0.25, 0.4101], ["Sc", "2e", 0.256, 0.25, -0.0003], ["Sc", "2e", 0.3715, 0.25, 0.3399], ["Sc", "2e", 0.387, 0.25, 0.6295], ["Sc", "2e", 0.6606, 0.25, 0.1817], ["Sc", "2e", 0.8401, 0.25, 0.8313], ["Pt", "2e", 0.5475, 0.25, 0.9004], ["Zn", "2e", 0.0994, 0.25, 0.7157], ["Zn", "2e", 0.7274, 0.25, 0.5272], ["Zn", "2e", 0.9812, 0.25, 0.1267]], "relaxed_in": "r²SCAN", "starting_structure": "a calculated one from the Alexandria database"}, "ground_state": {"method": "r²SCAN", "program": "dft", "energy_above_hull_meV_per_atom": 75}, "notes_on_the_results": {"notes": ["By their coarse meshes of k-points, the list's energies can be several meV off.", "The magnetic order is undecided, since the lowest states are too close to rank with confidence. One of them has opposed spins and no net moment, and the values are for another. DFT often gives a metal weak moments that the real one lacks, so this one's may not be real.", "No state is clearly lower than this one, of those found from ten collinear starts. The list's distances and energies, per magnetic atom, are from rougher runs with fewer k-points, on the structure relaxed from parallel spins. With the full k-points, and relaxed only where that promised a gain, the best other state lies 0.7 meV per magnetic atom higher. The list leaves out the state without moments, which lies at +4.7. One rougher run, whose opposed spins are slight within the atomic spheres, ended 0.3 meV per magnetic atom below parallel spins, and isn't counted among the other states. The atoms that count as magnetic here are half of the Sc."]}}